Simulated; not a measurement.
{"formula": "Fe5Ni6Zn", "space_group": "Immm", "property": "magnetic ground state among collinear orders", "method": {"name": "r²SCAN", "program": "dft", "known_error": "On metals of V to Ni other than oxides and halides in our tests, it told rightly whether a magnet has a net moment or is an antiferromagnet in 82 of 96, made strong magnets' net moments 14% too large on average, and gave moments to 13 of 22 that have no magnetic order. Its competing phases and elements may have used any of our builds. Put on one zero, their energies agreed within 0.13 meV per atom in nine of ten, but about one magnetic run in fifty ended in another state."}, "notes": ["The moments are spins alone, and a site's is that within a sphere whose radius is about 0.4 of its atom's shortest bond.", "A label such as Fe1 counts that element's sites, in the structure's order.", "Moments that are too large can reverse the polarisation's sign, as they do in iron.", "r²SCAN puts the magnetic metals Cr, Fe and Co too low in energy beside many of their compounds, so one that has been made can seem unstable, most of all where that element is among its competing phases.", "In our tests r²SCAN made most magnetic metals' net moments too large, a few by over half. A weak moment can be several times too large, and even a large one may not be real."], "caution": "Some of these results are doubtful; see the notes after them.", "structure": {"cell": {"a": 3.603, "b": 6.927, "c": 10.852}, "sites": [["Fe", "2a", 0, 0, 0], ["Fe", "4i", 0, 0, 0.3266], ["Fe", "4j", 0.5, 0, 0.1604], ["Ni", "4h", 0, 0.243, 0.5], ["Ni", "8l", 0, 0.2525, 0.1682], ["Zn", "2d", 0.5, 0, 0.5]], "relaxed_in": "r²SCAN", "starting_structure": "a calculated one from the Alexandria database"}, "values": {"magnetic_order": "ferromagnetic", "kind_of_order_is_decided_in_this_method": true, "net_moment_μB_per_formula_unit": 18.31, "magnetisation_T": 1.58, "site_moments_μB": {"Fe1": 2.98, "Fe2": 3.05, "Fe3": 2.95, "Ni1": 0.71, "Ni2": 0.74, "Zn": -0.05}, "spin_polarisation_at_fermi_level_percent": -55, "list_of_orders": [{"order": "parallel spins", "energy_meV_per_magnetic_atom": 0}, {"order": "spins opposed in none of the Fe1–Fe3 pairs at 2.50 Å, none of the Fe2–Fe3 pairs at 2.55 Å and half at 3.47 Å", "energy_meV_per_magnetic_atom": 61}, {"order": "spins opposed in 1/4 of the Fe1–Fe3 pairs at 2.50 Å, 1/4 of the Fe2–Fe3 pairs at 2.55 Å and none at 3.47 Å", "energy_meV_per_magnetic_atom": 81}, {"order": "spins opposed in all of the Fe1–Fe3 pairs at 2.50 Å, none of the Fe2–Fe3 pairs at 2.55 Å and none at 3.47 Å", "energy_meV_per_magnetic_atom": 126}]}, "ground_state": {"method": "r²SCAN", "program": "dft", "energy_above_hull_meV_per_atom": 25}, "notes_on_the_results": {"notes": ["By their coarse meshes of k-points, the list's energies can be several meV off.", "The polarisation is averaged over about 0.1 eV, and is negative since it favours the minority spin.", "This is the lowest state found from 24 collinear starts. The list's distances and energies, per Fe or Ni atom, are from rougher runs with fewer k-points, on the structure relaxed from parallel spins. With the two compared states relaxed and with the full k-points, the best other state lies 58 meV per Fe or Ni atom higher. The list leaves out further states, from +111 up."]}}